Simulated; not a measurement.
{"formula": "Bi4As2Se3", "space_group": "P-3m1", "property": "core-level shift in X-ray photoemission", "of": {"line": "As 3d", "reference": "arsenic, in space group 166"}, "method": {"name": "r²SCAN without spin–orbit coupling, with a core electron taken out of one atom in a supercell of 81 atoms, and the valence electrons relaxed (ΔSCF). Our own script subtracts the reference crystal's result", "program": "VASP 6.6.1, with our DFT code and pydefect 0.10.1 for a charged supercell's images", "known_error": "In our tests on 31 lines of mostly covalent crystals with a gap and no oxygen or halogen, it missed the measured shifts by 0.3 eV on average, usually too high, and by about 0.9 in diamond, AlN and ZnS, while in ionic oxides most shifts were about 1 eV too high."}, "notes": ["The hole leaves the supercell charged. The screening part includes a correction of +0.04 eV for its periodic images, with the electrons' permittivity of 20.9 to 37.7 that our DFT code gives in r²SCAN.", "Counted from the valence band's top, as the known error's measurements of such crystals are too, a shift tells as much of that top as of the atom's charge. Counted from the Fermi level, as most spectra are, the line would lie higher by up to that top's real distance from the conduction band. The top is r²SCAN's, whose error differs between kinds of state, so a small shift between two crystals with unlike tops may be the functional's.", "If the valence band's top is mainly of the p states of Bi, spin–orbit coupling would raise it, and the shift with it, by tenths of an eV.", "A positive shift is a higher binding energy than the reference's. The initial-state part is from the level's depth in the ground state, and the screening part is positive where the hole is screened less well than in the reference. Satellites, vibrations and surfaces are left out.", "The level's depth is from the crystal's own cell, and the screening part from two runs of the supercell with the same settings, with the hole and without. There the hole's atom is a species of its own, and the others may have softer PAW files.", "The reference was calculated at its measured structure.", "The remaining notes are on the crystal's structure and ground state.", "Without spin–orbit coupling, the gap in r²SCAN+rVV10 of a compound of Pb, Bi or Po can be far wider than the real one, as it is in PbTe and Bi₂Te₃.", "With spin–orbit coupling a gap in r²SCAN+rVV10 is usually too narrow, so it needn't be nearer the real one than the gap without."], "caution": "Some of these results are doubtful; see the notes after them.", "structure": {"cell": {"a": 4.174, "c": 16.699}, "sites": [["Bi", "2c", 0, 0, 0.3271], ["Bi", "2d", "1/3", "2/3", 0.1155], ["As", "2d", "1/3", "2/3", 0.7899], ["Se", "1a", 0, 0, 0], ["Se", "2d", "1/3", "2/3", 0.4187]], "relaxed_in": "r²SCAN+rVV10", "starting_structure": "a calculated one from the Alexandria database"}, "values": {"binding_energy_from_the_valence_band_top_eV": 39.95, "binding_energy_shift_eV": -1.75, "initial_state_part_eV": -1.57, "screening_part_eV": -0.19, "counted_from": "the valence band's top", "reference_counted_from": "the Fermi level"}, "ground_state": {"method": "r²SCAN+rVV10", "program": "our DFT code", "energy_above_hull_meV_per_atom": 30, "magnetic_order": "none"}, "notes_on_the_results": {"notes": ["In the supercell of the reference, arsenic, the hole raises the Fermi level by 0.2 eV, so these energies may all be too low by up to that much.", "The remaining notes are on the crystal's structure and ground state.", "Spin–orbit coupling takes the ground state's density of states at the Fermi level from 0.00 to 0.03 per eV per atom."]}, "run_times": {"this_property": ["Our DFT code, r²SCAN DFPT permittivity and Born charges with their ground state (9 atoms, 225 k-points, 1,152-point k-mesh for the density and further k-points of its own for the field's response): 70 s on 16 vCPUs (AMD EPYC).", "pydefect, image-charge correction: 2 s on 4 vCPUs (AMD EPYC).", "Its runs, timed or not, include those on its reference."]}}